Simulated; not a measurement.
{"formula": "LiTaO3", "space_group": "Pnma", "property": "spin–orbit splittings at the band edges", "method": {"name": "r²SCAN with spin–orbit coupling", "program": "dft", "known_error": "In our tests on 11 semiconductors with no atom heavier than tellurium, r²SCAN's split-off energies were typically 5% under the measured ones (in Carrier and Wei, arXiv:cond-mat/0403409), while its gaps are usually too narrow, and its spin splittings have had only one test against measurement (Sakano et al., arXiv:1205.3005)."}, "notes": ["The bands, and so the gap, were made self-consistent with spin–orbit coupling, with no atom moved.", "The crystal has an inversion, which with time reversal keeps every level twofold, so no band's spins are split.", "The remaining notes are on the crystal's structure and ground state.", "In a wide-gap oxide of Ti, V, Nb, Ta, Mo or W, the gap in r²SCAN is typically 0 to 15% below the measured edge of absorption, by our tests."], "values": {"r²SCAN_gap_without_the_coupling_eV": 3.18, "r²SCAN_gap_with_the_coupling_eV": 3.18, "valence_top_at": "Γ", "conduction_bottom_at": "Γ", "valence_spin_splitting_meV": 0, "valence_spin_splitting_coefficient_α_eV_Å": 0, "conduction_spin_splitting_meV": 0, "conduction_spin_splitting_coefficient_α_eV_Å": 0}, "measured": ["Measured on LiTaO3 (R3c): band gap 4.64 eV (optical absorption edge).", "Measured on LiTaO3 (R3c): band gap 4.8 eV (powder, UV-vis diffuse reflectance)."], "structure": {"cell": {"a": 5.076, "b": 8.498, "c": 4.701}, "sites": [["Li", "4a", 0, 0, 0], ["Ta", "4c", 0.0565, 0.25, 0.4431], ["O", "4c", 0.3918, 0.25, 0.6924], ["O", "8d", 0.2022, 0.6023, 0.7068]], "relaxed_in": "r²SCAN", "starting_structure": "a calculated one from the Materials Project"}, "ground_state": {"method": "r²SCAN", "program": "dft", "energy_above_hull_meV_per_atom": 111, "magnetic_order": "none"}, "notes_on_the_results": {"notes": ["Without the coupling, neither edge is a threefold level that lies clear of the other bands, so no split-off energy is given.", "The remaining notes are on the crystal's structure and ground state.", "The crystal lies 111 meV per atom above another structure of this formula, a measured one (COD 2101846) in space group R3c."]}, "run_times": {"this_property": ["r²SCAN+SOC single point with band energies (20 atoms, 48 k-points, with a search for the band edges): 3.7 min on 16 vCPUs (AMD EPYC)."]}}